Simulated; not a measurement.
{"material": "Nb₅Si₃ on AlP(001)", "family": "metallic compounds on III–V and II–VI semiconductors", "design": {"semiconductor": "AlP", "face": "(001)", "contact": "Nb5Si3"}, "name": "Nb₅Si₃ on AlP(001)", "semiconductor": "AlP", "semiconductor_face": "(001)", "contact": "Nb5Si3", "contact_structure": "relaxed from COD 1528784", "contact_space_group": "I4/mcm", "spin": "none, so any magnetic order is left out", "terminating_element": null, "segregated_element": null, "method": "Periodic cells of alternating semiconductor and contact, each with two interfaces and its own orientation of the contact, which takes the strain. The learned potential PET-MAD chose each cell's endings and arrangement. Our DFT code then relaxed all but the semiconductor's middle in r²SCAN (PAW, 480 eV). A barrier joins r²SCAN's Fermi level to the bulk's HSE06 band edges through the electrostatic potential in that middle, with spin–orbit coupling in the valence edge. It and the interface energy are means of the cell's two interfaces. The interface energy is against the bulk semiconductor and the strained contact, whose strain energy is the learned potential's, at the chemical potentials given, which are in the middle of any range that is left free, and against the pure element for any added atoms. That with no reservoir has each cell at the potentials that favour it least, of those that the two crystals allow. A relaxation has settled once its forces are under 0.12 eV/Å and the next step promises under 0.03 eV, or once they are under 0.35 eV/Å and two steps have gained under 0.03 eV.", "check_against_measurements": {"summary": "This method failed its comparison with measurements on such contacts. Against 47 published barriers of cleanly laid contacts on III–V crystals, nearly all pure metals and two on an antimony-covered face, it was 0.30 eV off (root mean square), and 0.19 eV too low on average. The difference between two contacts on one crystal was 0.22 eV off, which is worse than the 0.17 eV of predicting none, though the difference between two semiconductors under one metal did beat that. These compounds, the ordered alloys and interface energies are unchecked. So these values are this method's, and aren't known to be a real contact's.", "properties": {}}, "notes": ["every interface is clean and at 0 K; the search lets the outer 3 to 4 Å of each crystal mix, which for a reactive metal can take up most or all of the contact, as that may be only 11 Å thick", "the search is short and can miss the lowest arrangement, and the barriers have no image lowering or band bending", "the k-mesh is shifted to leave out the zone's centre, so states at a band's very edge aren't sampled; a negative barrier means that the Fermi level lies in the band, and its size is rough", "VASP supplied the band edges' small steps from the k-mesh to the true extrema, and the spin–orbit shift"], "caution": "Some of these results are doubtful; see the notes after them.", "electron_barrier_eV": 0.68, "hole_barrier_eV": 1.58, "hse06_band_gap_eV": 2.26, "interface_energy_J_per_m2": 1.44, "interface_energy_with_no_reservoir_J_per_m2": 2.12, "values_are": "means over the cells", "cells_without_a_result": 0, "barrier_standard_error_eV": 0.1, "barrier_standard_error_is": "from the 0.14 eV by which such a contact's cells usually scatter", "chemical_potentials_against_the_elements_eV": {"Al": -0.75, "P": -0.75, "Nb": -0.59, "Si": -0.98}, "cells": [{"contact_face": "(211)", "contact_strains_percent": [5.3, -5.3], "area_angstrom2": 89.8, "formula": "Al49Nb48P54Si24", "electron_barrier_eV": 0.74, "hole_barrier_eV": 1.52, "interface_energy_J_per_m2": 1.26, "rough_electron_barriers_at_the_semiconductors_upper_and_lower_faces_from_the_field_in_its_middle_eV": [0.69, 0.79], "k_mesh": [4, 2, 1], "largest_force_eV_per_angstrom": 0.102, "relaxation_settled": true, "thickest_mixed_layer_angstrom": 0.2, "contact_atoms": 72, "contact_atoms_over_3.6_angstrom_from_the_semiconductors": 43, "structure_from_the_learned_potential": {"lattice_angstrom": [[7.738, 0.0, 0.0], [0.0, 11.608, 0.0], [-0.627, 3.116, 36.586]], "species": ["Nb", "Nb", "Nb", "Nb", "Si", "Nb", "Si", "Si", "Nb", "Si", "Si", "Si", "Nb", "Nb", "Nb", "Nb", "Nb", "Nb", "Nb", "P", "Nb", "Nb", "P", "P", "P", "P", "P", "Al", "Al", "Al", "Al", "Al", "Al", "P", "P", "P", "P", "P", "P", "Al", "Al", "Al", "Al", "Al", "Al", "P", "P", "P", "P", "P", "P", "Al", "Al", "Al", "Al", "Al", "Al", "P", "P", "P", "P", "P", "P", "Al", "Al", "Al", "Al", "Al", "Al", "P", "P", "P", "P", "P", "P", "Al", "Al", "Al", "Al", "Al", "Al", "P", "P", "P", "P", "P", "P", "Al", "Al", "Al", "Al", "Al", "Al", "P", "P", "P", "P", "P", "P", "Al", "Al", "Al", "Al", "Al", "Al", "P", "P", "P", "P", "P", "P", "Al", "Al", "Al", "Al", "Al", "Al", "P", "P", "P", "P", "P", "P", "Al", "Nb", "Nb", "Nb", "Nb", "Nb", "Nb", "Nb", "Si", "Nb", "Si", "Si", "Nb", "Si", "Si", "Nb", "Si", "Nb", "Nb", "Nb", "Nb", "Nb", "Nb", "Nb", "Si", "Nb", "Si", "Si", "Nb", "Si", "Si", "Nb", "Si", "Nb", "Nb", "Nb", "Nb", "Nb", "Nb", "Nb", "Si", "Nb", "Si", "Si", "Nb", "Si", "Si", "Nb", "Si", "Nb", "Nb", "Nb"], "cartesian_positions_angstrom": [[2.556, 11.051, -14.768], [4.022, 5.396, -14.752], [2.806, 2.339, -14.388], [5.353, 10.113, -14.354], [5.198, 1.184, -14.058], [7.043, 7.359, -14.016], [4.47, 7.686, -13.665], [6.353, 4.872, -13.63], [7.662, 2.754, -13.299], [1.316, 0.623, -12.877], [2.392, 4.413, -12.938], [3.103, 9.386, -12.871], [0.555, 9.712, -12.843], [2.156, 7.018, -12.497], [4.857, 3.243, -12.246], [3.752, 0.15, -12.087], [6.636, 0.448, -11.94], [5.147, 6.18, -11.732], [5.547, 9.085, -11.643], [7.54, 7.541, -11.555], [0.131, 5.047, -11.456], [2.013, 2.532, -11.297], [2.964, 5.133, -10.792], [7.313, 2.66, -10.618], [7.562, 10.332, -10.36], [3.755, 9.996, -10.214], [4.087, 1.763, -10.231], [6.284, 5.698, -9.125], [1.76, 9.725, -8.975], [1.441, 5.642, -8.928], [5.739, 9.727, -8.835], [5.876, 2.022, -8.784], [2.007, 1.934, -8.729], [1.874, 7.698, -7.691], [5.832, 7.67, -7.66], [5.806, 3.966, -7.512], [5.855, 0.044, -7.48], [1.939, 11.565, -7.478], [1.929, 3.875, -7.426], [3.896, 0.002, -6.13], [3.889, 3.888, -6.126], [3.859, 7.711, -6.259], [0.022, 0.0, -6.106], [-0.022, 3.867, -6.113], [-0.014, 7.736, -6.201], [3.869, 1.935, -4.788], [3.869, 5.804, -4.788], [3.869, 9.673, -4.788], [0.0, 1.935, -4.788], [0.0, 5.804, -4.788], [0.0, 9.673, -4.788], [5.804, 9.673, -3.42], [5.804, 1.935, -3.42], [5.804, 5.804, -3.42], [1.935, 9.673, -3.42], [1.935, 1.935, -3.42], [1.935, 5.804, -3.42], [5.804, 11.608, -2.052], [5.804, 3.869, -2.052], [5.804, 7.738, -2.052], [1.935, 11.608, -2.052], [1.935, 3.869, -2.052], [1.935, 7.738, -2.052], [0.0, 7.738, -0.684], [0.0, 0.0, -0.684], [0.0, 3.869, -0.684], [3.869, 7.738, -0.684], [3.869, 0.0, -0.684], [3.869, 3.869, -0.684], [0.0, 9.673, 0.684], [0.0, 1.935, 0.684], [0.0, 5.804, 0.684], [3.869, 9.673, 0.684], [3.869, 1.935, 0.684], [3.869, 5.804, 0.684], [1.935, 5.804, 2.052], [1.935, 9.673, 2.052], [1.935, 1.935, 2.052], [5.804, 5.804, 2.052], [5.804, 9.673, 2.052], [5.804, 1.935, 2.052], [1.935, 7.738, 3.42], [1.935, 11.608, 3.42], [1.935, 3.869, 3.42], [5.804, 7.738, 3.42], [5.804, 11.608, 3.42], [5.804, 3.869, 3.42], [3.869, 3.869, 4.788], [3.869, 7.738, 4.788], [3.869, 0.0, 4.788], [7.738, 3.869, 4.788], [7.738, 7.738, 4.788], [7.738, 0.0, 4.788], [3.91, 5.802, 6.186], [3.865, 9.671, 6.169], [3.858, 1.93, 6.203], [7.758, 5.809, 6.153], [7.722, 9.671, 6.139], [7.705, 1.937, 6.141], [1.905, 9.655, 7.496], [1.871, 1.959, 7.516], [1.95, 5.816, 7.515], [5.81, 9.663, 7.524], [5.818, 1.916, 7.564], [5.864, 5.824, 7.56], [1.721, 11.596, 8.834], [2.02, 7.747, 8.9], [1.923, 3.897, 8.901], [5.897, 3.866, 8.93], [5.976, 7.773, 8.936], [5.733, 11.565, 8.955], [3.664, 0.074, 10.098], [3.919, 3.884, 10.2], [3.997, 7.767, 10.223], [7.642, 11.462, 10.373], [0.049, 3.708, 10.369], [0.194, 7.658, 10.392], [3.54, 9.789, 11.477], [3.537, 1.953, 11.478], [4.018, 5.803, 11.527], [7.497, 1.806, 11.712], [0.241, 9.586, 12.019], [7.483, 4.732, 12.651], [5.37, 9.6, 12.836], [1.756, 3.058, 12.889], [7.128, 7.224, 12.962], [2.082, 6.057, 13.085], [3.546, 0.265, 13.325], [0.748, 0.2, 13.36], [2.322, 9.003, 13.607], [5.111, 5.106, 13.741], [4.627, 7.607, 14.057], [6.721, 2.493, 14.108], [4.151, 2.716, 14.123], [6.024, 11.6, 14.193], [7.374, 9.467, 14.645], [2.784, 4.445, 14.928], [0.879, 7.318, 15.005], [0.194, 4.805, 15.241], [2.111, 10.981, 15.422], [1.907, 2.041, 15.621], [4.487, 9.787, 15.646], [4.673, 1.086, 16.032], [3.186, 6.727, 16.053], [6.146, 6.96, 16.163], [4.876, 3.946, 16.492], [7.456, 0.099, 16.483], [7.245, 2.715, 16.783], [1.47, 8.938, 17.004], [6.617, 9.303, 17.117], [0.769, 6.43, 17.2], [2.073, 4.349, 17.49], [3.35, 2.262, 17.841], [5.237, 11.029, 17.874], [2.643, 11.352, 18.039], [4.621, 5.987, 18.233], [4.364, 8.61, 18.491], [6.962, 4.725, 18.539], [5.722, 1.746, 18.883], [7.15, 7.619, 18.937], [0.905, 1.923, 18.977], [7.377, 10.527, 19.348], [2.236, 6.653, 19.369], [1.999, 9.282, 19.655], [3.989, 3.917, 19.851], [1.387, 4.24, 19.989], [3.282, 1.406, 20.033], [4.521, 10.906, 20.362], [5.791, 8.817, 20.681], [7.74, 5.95, 20.769], [5.148, 6.323, 20.911], [7.135, 0.973, 21.084], [6.917, 3.574, 21.437], [1.733, 11.312, 21.371], [0.404, 8.315, 21.659]]}, "structure_relaxed_in_r2scan": {"lattice_angstrom": [[7.738, 0.0, 0.0], [0.0, 11.608, 0.0], [-0.647, 3.139, 36.597]], "species": ["Nb", "Nb", "Nb", "Nb", "Si", "Nb", "Si", "Si", "Nb", "Si", "Si", "Si", "Nb", "Nb", "Nb", "Nb", "Nb", "Nb", "Nb", "P", "Nb", "Nb", "P", "P", "P", "P", "P", "Al", "Al", "Al", "Al", "Al", "Al", "P", "P", "P", "P", "P", "P", "Al", "Al", "Al", "Al", "Al", "Al", "P", "P", "P", "P", "P", "P", "Al", "Al", "Al", "Al", "Al", "Al", "P", "P", "P", "P", "P", "P", "Al", "Al", "Al", "Al", "Al", "Al", "P", "P", "P", "P", "P", "P", "Al", "Al", "Al", "Al", "Al", "Al", "P", "P", "P", "P", "P", "P", "Al", "Al", "Al", "Al", "Al", "Al", "P", "P", "P", "P", "P", "P", "Al", "Al", "Al", "Al", "Al", "Al", "P", "P", "P", "P", "P", "P", "Al", "Al", "Al", "Al", "Al", "Al", "P", "P", "P", "P", "P", "P", "Al", "Nb", "Nb", "Nb", "Nb", "Nb", "Nb", "Nb", "Si", "Nb", "Si", "Si", "Nb", "Si", "Si", "Nb", "Si", "Nb", "Nb", "Nb", "Nb", "Nb", "Nb", "Nb", "Si", "Nb", "Si", "Si", "Nb", "Si", "Si", "Nb", "Si", "Nb", "Nb", "Nb", "Nb", "Nb", "Nb", "Nb", "Si", "Nb", "Si", "Si", "Nb", "Si", "Si", "Nb", "Si", "Nb", "Nb", "Nb"], "cartesian_positions_angstrom": [[2.572, 11.042, -14.766], [4.027, 5.387, -14.753], [2.827, 2.325, -14.414], [5.346, 10.085, -14.371], [5.19, 1.14, -14.072], [7.042, 7.34, -13.996], [4.458, 7.689, -13.662], [6.355, 4.856, -13.628], [7.647, 2.717, -13.292], [1.327, 0.593, -12.867], [2.406, 4.399, -12.919], [3.099, 9.386, -12.833], [0.527, 9.701, -12.864], [2.159, 6.999, -12.515], [4.854, 3.19, -12.286], [3.764, 0.162, -12.062], [6.65, 0.391, -11.964], [5.16, 6.154, -11.725], [5.567, 9.068, -11.673], [7.554, 7.515, -11.538], [0.116, 5.034, -11.492], [1.968, 2.52, -11.316], [2.946, 5.169, -10.763], [7.293, 2.642, -10.608], [7.554, 10.326, -10.345], [3.791, 9.996, -10.172], [4.078, 1.851, -10.267], [6.29, 5.684, -9.111], [1.774, 9.726, -9.004], [1.44, 5.678, -8.909], [5.744, 9.727, -8.831], [5.85, 2.014, -8.796], [1.985, 1.944, -8.749], [1.877, 7.718, -7.678], [5.833, 7.665, -7.657], [5.811, 3.954, -7.504], [5.854, 0.045, -7.476], [1.936, 11.573, -7.498], [1.917, 3.884, -7.428], [3.888, 0.003, -6.142], [3.882, 3.89, -6.137], [3.864, 7.714, -6.26], [0.026, 0.003, -6.115], [-0.024, 3.864, -6.114], [-0.014, 7.739, -6.204], [3.869, 1.935, -4.788], [3.869, 5.804, -4.788], [3.869, 9.673, -4.788], [0.0, 1.935, -4.788], [0.0, 5.804, -4.788], [0.0, 9.673, -4.788], [5.804, 9.673, -3.42], [5.804, 1.935, -3.42], [5.804, 5.804, -3.42], [1.935, 9.673, -3.42], [1.935, 1.935, -3.42], [1.935, 5.804, -3.42], [5.804, 11.608, -2.052], [5.804, 3.869, -2.052], [5.804, 7.738, -2.052], [1.935, 11.608, -2.052], [1.935, 3.869, -2.052], [1.935, 7.738, -2.052], [0.0, 7.738, -0.684], [0.0, 0.0, -0.684], [0.0, 3.869, -0.684], [3.869, 7.738, -0.684], [3.869, 0.0, -0.684], [3.869, 3.869, -0.684], [0.0, 9.673, 0.684], [0.0, 1.935, 0.684], [0.0, 5.804, 0.684], [3.869, 9.673, 0.684], [3.869, 1.935, 0.684], [3.869, 5.804, 0.684], [1.935, 5.804, 2.052], [1.935, 9.673, 2.052], [1.935, 1.935, 2.052], [5.804, 5.804, 2.052], [5.804, 9.673, 2.052], [5.804, 1.935, 2.052], [1.935, 7.738, 3.42], [1.935, 11.608, 3.42], [1.935, 3.869, 3.42], [5.804, 7.738, 3.42], [5.804, 11.608, 3.42], [5.804, 3.869, 3.42], [3.869, 3.869, 4.788], [3.869, 7.738, 4.788], [3.869, 0.0, 4.788], [7.738, 3.869, 4.788], [7.738, 7.738, 4.788], [7.738, 0.0, 4.788], [3.908, 5.803, 6.184], [3.872, 9.672, 6.159], [3.86, 1.931, 6.202], [7.757, 5.807, 6.149], [7.723, 9.669, 6.134], [7.701, 1.934, 6.143], [1.911, 9.651, 7.491], [1.87, 1.949, 7.523], [1.946, 5.81, 7.52], [5.813, 9.653, 7.529], [5.816, 1.913, 7.581], [5.861, 5.822, 7.566], [1.744, 11.579, 8.833], [2.033, 7.746, 8.886], [1.898, 3.888, 8.9], [5.892, 3.87, 8.94], [5.983, 7.765, 8.937], [5.754, 11.55, 8.957], [3.685, 0.045, 10.113], [3.889, 3.862, 10.188], [4.005, 7.755, 10.228], [7.669, 11.451, 10.382], [0.045, 3.714, 10.396], [0.217, 7.673, 10.396], [3.534, 9.747, 11.485], [3.567, 1.932, 11.454], [4.006, 5.786, 11.51], [7.496, 1.797, 11.696], [0.258, 9.582, 12.024], [7.492, 4.756, 12.651], [5.43, 9.603, 12.764], [1.725, 3.004, 12.932], [7.128, 7.227, 12.974], [2.092, 6.081, 13.058], [3.542, 0.238, 13.294], [0.77, 0.231, 13.364], [2.336, 9.008, 13.63], [5.099, 5.125, 13.75], [4.64, 7.64, 14.042], [6.738, 2.471, 14.129], [4.135, 2.706, 14.03], [6.002, 11.579, 14.19], [7.388, 9.485, 14.666], [2.79, 4.449, 14.92], [0.879, 7.319, 15.001], [0.19, 4.803, 15.237], [2.126, 11.003, 15.414], [1.914, 2.055, 15.652], [4.488, 9.798, 15.648], [4.681, 1.096, 16.034], [3.188, 6.74, 16.061], [6.124, 6.949, 16.178], [4.878, 3.963, 16.488], [7.466, 0.119, 16.512], [7.249, 2.726, 16.785], [1.454, 8.946, 16.996], [6.609, 9.307, 17.122], [0.755, 6.438, 17.192], [2.07, 4.356, 17.487], [3.357, 2.27, 17.838], [5.233, 11.038, 17.883], [2.642, 11.361, 18.031], [4.606, 5.983, 18.241], [4.358, 8.607, 18.49], [6.95, 4.726, 18.538], [5.72, 1.748, 18.898], [7.145, 7.625, 18.946], [0.892, 1.919, 18.985], [7.389, 10.547, 19.355], [2.23, 6.664, 19.366], [1.996, 9.29, 19.65], [3.984, 3.927, 19.862], [1.372, 4.236, 19.988], [3.265, 1.41, 20.031], [4.517, 10.92, 20.381], [5.786, 8.817, 20.693], [7.734, 5.955, 20.782], [5.142, 6.324, 20.923], [7.109, 0.964, 21.089], [6.901, 3.564, 21.419], [1.722, 11.317, 21.373], [0.402, 8.332, 21.672]]}}, {"contact_face": "(110)", "contact_strains_percent": [5.7, 2.4], "area_angstrom2": 119.8, "formula": "Al64Nb73P71Si40", "electron_barrier_eV": 0.62, "hole_barrier_eV": 1.64, "interface_energy_J_per_m2": 1.62, "rough_electron_barriers_at_the_semiconductors_upper_and_lower_faces_from_the_field_in_its_middle_eV": [0.7, 0.54], "k_mesh": [4, 2, 1], "largest_force_eV_per_angstrom": 0.1, "relaxation_settled": true, "thickest_mixed_layer_angstrom": 2.1, "contact_atoms": 113, "contact_atoms_over_3.6_angstrom_from_the_semiconductors": 75, "structure_from_the_learned_potential": {"lattice_angstrom": [[-7.738, 0.0, 0.0], [-3.869, -15.477, 0.0], [-4.161, -1.933, 39.018]], "species": ["Nb", "Nb", "Nb", "Nb", "Si", "Si", "Nb", "Nb", "Nb", "Nb", "Si", "Nb", "Nb", "Nb", "Nb", "P", "Si", "Si", "Si", "Si", "Nb", "Nb", "Nb", "Nb", "P", "P", "P", "P", "P", "P", "Nb", "P", "Al", "Al", "Al", "Al", "Al", "Al", "Al", "Al", "P", "P", "P", "P", "P", "P", "P", "P", "Al", "Al", "Al", "Al", "Al", "Al", "Al", "Al", "P", "P", "P", "P", "P", "P", "P", "P", "Al", "Al", "Al", "Al", "Al", "Al", "Al", "Al", "P", "P", "P", "P", "P", "P", "P", "P", "Al", "Al", "Al", "Al", "Al", "Al", "Al", "Al", "P", "P", "P", "P", "P", "P", "P", "P", "Al", "Al", "Al", "Al", "Al", "Al", "Al", "Al", "P", "P", "P", "P", "P", "P", "P", "P", "Al", "Al", "Al", "Al", "Al", "Al", "Al", "Al", "P", "P", "P", "P", "P", "P", "P", "P", "Al", "Al", "Al", "Al", "Al", "Al", "Al", "Al", "P", "P", "P", "P", "P", "P", "P", "P", "Al", "Al", "Al", "Al", "Al", "Al", "Al", "Al", "P", "P", "P", "P", "P", "P", "Si", "P", "Si", "Si", "Nb", "Nb", "Nb", "Nb", "Nb", "Nb", "Nb", "Nb", "Si", "Si", "Nb", "Nb", "Nb", "Nb", "Nb", "Nb", "Nb", "Nb", "Si", "Si", "Si", "Si", "Nb", "Nb", "Nb", "Nb", "Si", "Si", "Nb", "Nb", "Nb", "Nb", "Nb", "Nb", "Si", "Si", "Nb", "Nb", "Si", "Si", "Si", "Si", "Nb", "Nb", "Nb", "Nb", "Si", "Si", "Nb", "Nb", "Nb", "Nb", "Si", "Si", "Nb", "Nb", "Nb", "Nb", "Si", "Si", "Nb", "Nb", "Nb", "Nb", "Nb", "Nb", "Si", "Si", "Nb", "Nb", "Si", "Si", "Si", "Si", "Nb", "Nb", "Nb", "Nb", "Si", "Si", "Nb", "Nb", "Nb", "Nb", "Si", "Si"], "cartesian_positions_angstrom": [[-1.122, -3.021, -14.148], [-2.967, -10.741, -14.119], [-5.988, -0.684, -14.131], [-7.844, -8.496, -14.108], [-4.454, -5.728, -13.828], [-6.446, -13.523, -13.815], [-4.041, -13.749, -12.857], [-5.965, -11.106, -12.795], [-6.855, -5.538, -12.759], [-4.095, -3.314, -12.739], [-6.691, -2.831, -12.672], [-4.824, -8.079, -12.579], [-8.763, -13.206, -12.622], [-2.104, -5.924, -12.535], [-3.048, -0.382, -12.598], [-8.49, -10.648, -12.543], [-2.225, -8.64, -12.475], [-0.482, -0.897, -12.504], [-4.59, -5.477, -11.448], [-6.016, -13.243, -11.32], [-3.031, -10.885, -11.345], [-1.25, -3.347, -11.386], [-5.8, -0.523, -11.294], [-7.587, -8.611, -11.252], [-5.272, -9.812, -10.795], [-10.656, -13.398, -10.752], [-3.465, -7.089, -10.47], [-3.782, -2.174, -10.486], [-7.89, -14.342, -10.529], [-7.824, -5.79, -10.436], [-6.121, -3.734, -10.403], [-7.668, -1.702, -9.965], [-9.258, -9.607, -9.104], [-1.916, -5.98, -8.961], [-5.632, -6.017, -9.081], [-6.102, -13.521, -8.908], [-1.993, -1.942, -8.84], [-6.464, -9.626, -8.786], [-9.452, -13.558, -8.784], [-5.641, -1.779, -8.678], [-9.637, -11.528, -7.611], [-1.96, -3.958, -7.604], [-5.771, -3.933, -7.618], [-5.892, -11.599, -7.554], [-5.846, -15.446, -7.553], [-5.783, -7.746, -7.51], [-9.626, -7.822, -7.514], [-9.65, -15.39, -7.344], [-7.694, -15.464, -6.073], [-7.773, -11.607, -6.128], [-7.727, -7.723, -6.133], [-3.927, -15.473, -6.119], [-3.878, -11.596, -6.212], [-3.826, -7.749, -6.154], [-3.858, -3.887, -6.176], [-7.732, -3.892, -6.206], [-7.738, -13.542, -4.788], [-7.738, -9.673, -4.788], [-7.738, -5.804, -4.788], [-3.869, -13.542, -4.788], [-3.869, -9.673, -4.788], [-3.869, -5.804, -4.788], [-3.869, -1.935, -4.788], [-7.738, -1.935, -4.788], [-1.935, -1.935, -3.42], [-5.804, -13.542, -3.42], [-5.804, -9.673, -3.42], [-5.804, -1.935, -3.42], [-9.673, -13.542, -3.42], [-9.673, -9.673, -3.42], [-1.935, -5.804, -3.42], [-5.804, -5.804, -3.42], [-1.935, 0.0, -2.052], [-5.804, -11.608, -2.052], [-5.804, -7.738, -2.052], [-5.804, 0.0, -2.052], [-9.673, -11.608, -2.052], [-1.935, -7.738, -2.052], [-1.935, -3.869, -2.052], [-5.804, -3.869, -2.052], [-7.738, -3.869, -0.684], [-3.869, -15.477, -0.684], [-3.869, -11.608, -0.684], [-3.869, -3.869, -0.684], [-7.738, -15.477, -0.684], [-7.738, -11.608, -0.684], [-7.738, -7.738, -0.684], [-3.869, -7.738, -0.684], [-7.738, -1.935, 0.684], [-3.869, -13.542, 0.684], [-3.869, -9.673, 0.684], [-3.869, -1.935, 0.684], [-7.738, -13.542, 0.684], [-7.738, -9.673, 0.684], [-7.738, -5.804, 0.684], [-3.869, -5.804, 0.684], [-5.804, -5.804, 2.052], [-5.804, -1.935, 2.052], [-9.673, -13.542, 2.052], [-1.935, -5.804, 2.052], [-1.935, -1.935, 2.052], [-5.804, -13.542, 2.052], [-5.804, -9.673, 2.052], [-9.673, -9.673, 2.052], [-5.804, -3.869, 3.42], [-9.673, -15.477, 3.42], [-9.673, -11.608, 3.42], [-1.935, -3.869, 3.42], [-5.804, -15.477, 3.42], [-5.804, -11.608, 3.42], [-5.804, -7.738, 3.42], [-1.935, -7.738, 3.42], [-3.869, -7.738, 4.788], [-3.869, -3.869, 4.788], [-7.738, -15.477, 4.788], [-7.738, -7.738, 4.788], [-7.738, -3.869, 4.788], [-3.869, -15.477, 4.788], [-3.869, -11.608, 4.788], [-7.738, -11.608, 4.788], [-3.833, -5.783, 6.146], [-3.902, -1.954, 6.167], [-7.738, -13.553, 6.159], [-7.743, -5.793, 6.175], [-7.771, -1.955, 6.229], [-3.866, -13.561, 6.153], [-3.848, -9.662, 6.15], [-7.739, -9.654, 6.143], [-5.798, -9.631, 7.476], [-5.768, -5.757, 7.483], [-9.678, -13.628, 7.512], [-5.797, -13.592, 7.513], [-9.653, -9.562, 7.515], [-1.936, -5.797, 7.568], [-5.798, -1.938, 7.579], [-2.018, -2.006, 7.591], [-9.653, -11.592, 8.714], [-5.629, -7.689, 8.795], [-5.788, -11.591, 8.84], [-2.097, -0.041, 8.883], [-5.754, -3.867, 8.991], [-5.79, -0.037, 9.001], [-1.927, -7.677, 9.008], [-2.07, -3.952, 9.087], [-7.564, -7.503, 10.098], [-3.773, -11.466, 10.102], [-7.792, -11.637, 10.107], [-0.114, -0.159, 10.156], [-7.745, -3.896, 10.261], [-3.884, -7.597, 10.498], [-4.011, -4.55, 10.552], [-7.76, -15.433, 10.576], [-7.031, -9.596, 11.127], [-4.492, -13.494, 11.137], [-3.119, -9.768, 11.709], [-8.387, -13.327, 11.736], [-6.854, -5.736, 11.777], [-0.701, -1.987, 11.788], [-5.678, -0.893, 12.538], [-1.908, -6.763, 12.661], [-11.202, -14.588, 12.778], [-8.007, -8.502, 12.792], [-4.402, -6.126, 12.788], [-6.235, -3.426, 12.867], [-1.355, -4.274, 12.871], [-3.103, -1.418, 12.896], [-5.269, -9.175, 12.93], [-8.122, -11.168, 12.964], [-3.38, -11.913, 12.961], [-6.209, -13.929, 12.963], [-3.783, -3.786, 13.746], [-5.749, -11.544, 13.884], [-9.046, -14.246, 14.207], [-2.443, -8.858, 14.211], [-7.23, -6.472, 14.225], [-0.346, -1.143, 14.233], [-5.183, -1.831, 14.966], [-2.406, -5.766, 14.991], [-7.182, -9.55, 15.057], [-4.288, -13.526, 15.063], [-4.816, -7.623, 15.049], [-6.658, -15.439, 15.09], [-7.673, -3.812, 15.079], [-9.616, -11.55, 15.12], [-5.253, -4.925, 15.748], [-2.34, -2.675, 15.765], [-4.306, -10.379, 15.793], [-7.177, -12.702, 15.8], [-10.531, -15.423, 16.1], [-8.676, -7.662, 16.098], [-10.119, -13.024, 17.32], [-8.201, -5.272, 17.304], [-4.298, -0.117, 17.303], [-6.272, -7.836, 17.308], [-7.144, -2.337, 17.304], [-9.095, -10.058, 17.314], [-4.536, -2.82, 17.272], [-6.479, -10.561, 17.315], [-5.192, -15.243, 17.315], [-3.307, -7.486, 17.289], [-4.997, -12.515, 17.316], [-3.074, -4.782, 17.28], [-10.556, -15.416, 18.488], [-8.653, -7.668, 18.486], [-4.282, -10.372, 18.826], [-2.348, -2.643, 18.802], [-7.181, -12.703, 18.832], [-5.263, -4.964, 18.8], [-7.673, -3.8, 19.559], [-9.595, -11.536, 19.573], [-5.248, -1.871, 19.562], [-7.19, -9.598, 19.585], [-2.362, -5.736, 19.563], [-4.268, -13.47, 19.578], [-4.772, -7.67, 19.579], [-6.693, -15.408, 19.58], [-7.193, -6.507, 20.322], [-9.11, -14.242, 20.33], [-2.347, -8.84, 20.333], [-0.414, -1.1, 20.319], [-3.813, -3.805, 20.641], [-5.726, -11.533, 20.658], [-3.36, -1.404, 21.826], [-5.284, -9.135, 21.858], [-1.429, -3.982, 21.826], [-3.335, -11.718, 21.848], [-4.258, -6.206, 21.835], [-6.173, -13.934, 21.841], [-9.38, -6.706, 21.835], [-11.301, -14.433, 21.845], [-6.205, -3.619, 21.838], [-8.11, -11.353, 21.852], [-5.964, -0.906, 21.842], [-7.894, -8.654, 21.872], [-3.816, -3.798, 23.015], [-5.72, -11.523, 23.028], [-9.111, -14.241, 23.345], [-7.194, -6.502, 23.345], [-0.435, -1.096, 23.345], [-2.351, -8.84, 23.369], [-4.808, -7.703, 24.104], [-6.657, -15.371, 24.068], [-2.367, -5.722, 24.082], [-4.298, -13.466, 24.116], [-7.138, -9.604, 24.188], [-5.319, -1.931, 24.111], [-9.545, -11.507, 24.12], [-7.69, -3.76, 24.107]]}, "structure_relaxed_in_r2scan": {"lattice_angstrom": [[-7.738, 0.0, 0.0], [-3.869, -15.477, 0.0], [-4.166, -1.945, 39.02]], "species": ["Nb", "Nb", "Nb", "Nb", "Si", "Si", "Nb", "Nb", "Nb", "Nb", "Si", "Nb", "Nb", "Nb", "Nb", "P", "Si", "Si", "Si", "Si", "Nb", "Nb", "Nb", "Nb", "P", "P", "P", "P", "P", "P", "Nb", "P", "Al", "Al", "Al", "Al", "Al", "Al", "Al", "Al", "P", "P", "P", "P", "P", "P", "P", "P", "Al", "Al", "Al", "Al", "Al", "Al", "Al", "Al", "P", "P", "P", "P", "P", "P", "P", "P", "Al", "Al", "Al", "Al", "Al", "Al", "Al", "Al", "P", "P", "P", "P", "P", "P", "P", "P", "Al", "Al", "Al", "Al", "Al", "Al", "Al", "Al", "P", "P", "P", "P", "P", "P", "P", "P", "Al", "Al", "Al", "Al", "Al", "Al", "Al", "Al", "P", "P", "P", "P", "P", "P", "P", "P", "Al", "Al", "Al", "Al", "Al", "Al", "Al", "Al", "P", "P", "P", "P", "P", "P", "P", "P", "Al", "Al", "Al", "Al", "Al", "Al", "Al", "Al", "P", "P", "P", "P", "P", "P", "P", "P", "Al", "Al", "Al", "Al", "Al", "Al", "Al", "Al", "P", "P", "P", "P", "P", "P", "Si", "P", "Si", "Si", "Nb", "Nb", "Nb", "Nb", "Nb", "Nb", "Nb", "Nb", "Si", "Si", "Nb", "Nb", "Nb", "Nb", "Nb", "Nb", "Nb", "Nb", "Si", "Si", "Si", "Si", "Nb", "Nb", "Nb", "Nb", "Si", "Si", "Nb", "Nb", "Nb", "Nb", "Nb", "Nb", "Si", "Si", "Nb", "Nb", "Si", "Si", "Si", "Si", "Nb", "Nb", "Nb", "Nb", "Si", "Si", "Nb", "Nb", "Nb", "Nb", "Si", "Si", "Nb", "Nb", "Nb", "Nb", "Si", "Si", "Nb", "Nb", "Nb", "Nb", "Nb", "Nb", "Si", "Si", "Nb", "Nb", "Si", "Si", "Si", "Si", "Nb", "Nb", "Nb", "Nb", "Si", "Si", "Nb", "Nb", "Nb", "Nb", "Si", "Si"], "cartesian_positions_angstrom": [[-1.134, -2.966, -14.155], [-2.954, -10.727, -14.134], [-6.004, -0.67, -14.136], [-7.86, -8.476, -14.113], [-4.47, -5.71, -13.819], [-6.466, -13.507, -13.814], [-4.056, -13.724, -12.874], [-5.986, -11.07, -12.847], [-6.877, -5.526, -12.772], [-4.114, -3.324, -12.716], [-6.704, -2.789, -12.685], [-4.848, -8.099, -12.629], [-8.788, -13.204, -12.681], [-2.115, -5.914, -12.548], [-3.077, -0.391, -12.598], [-8.494, -10.625, -12.553], [-2.241, -8.599, -12.456], [-0.522, -0.845, -12.469], [-4.611, -5.502, -11.399], [-6.016, -13.168, -11.296], [-3.036, -10.836, -11.365], [-1.279, -3.273, -11.42], [-5.866, -0.473, -11.312], [-7.596, -8.555, -11.257], [-5.319, -9.807, -10.825], [-10.67, -13.316, -10.762], [-3.455, -7.142, -10.53], [-3.787, -2.136, -10.51], [-7.887, -14.368, -10.585], [-7.86, -5.75, -10.452], [-6.131, -3.746, -10.413], [-7.626, -1.716, -9.874], [-9.312, -9.641, -9.092], [-1.952, -5.978, -8.996], [-5.695, -6.018, -9.085], [-6.143, -13.523, -8.892], [-1.99, -1.955, -8.857], [-6.477, -9.644, -8.792], [-9.414, -13.576, -8.833], [-5.655, -1.804, -8.631], [-9.624, -11.57, -7.595], [-1.968, -3.969, -7.611], [-5.761, -3.956, -7.599], [-5.881, -11.592, -7.549], [-5.838, -15.457, -7.554], [-5.791, -7.757, -7.525], [-9.64, -7.815, -7.527], [-9.62, -15.383, -7.355], [-7.681, -15.462, -6.079], [-7.77, -11.61, -6.134], [-7.738, -7.721, -6.148], [-3.905, -15.472, -6.139], [-3.86, -11.6, -6.219], [-3.833, -7.75, -6.166], [-3.852, -3.897, -6.177], [-7.742, -3.888, -6.219], [-7.738, -13.542, -4.788], [-7.738, -9.673, -4.788], [-7.738, -5.804, -4.788], [-3.869, -13.542, -4.788], [-3.869, -9.673, -4.788], [-3.869, -5.804, -4.788], [-3.869, -1.935, -4.788], [-7.738, -1.935, -4.788], [-1.935, -1.935, -3.42], [-5.804, -13.542, -3.42], [-5.804, -9.673, -3.42], [-5.804, -1.935, -3.42], [-9.673, -13.542, -3.42], [-9.673, -9.673, -3.42], [-1.935, -5.804, -3.42], [-5.804, -5.804, -3.42], [-1.935, 0.0, -2.052], [-5.804, -11.608, -2.052], [-5.804, -7.738, -2.052], [-5.804, 0.0, -2.052], [-9.673, -11.608, -2.052], [-1.935, -7.738, -2.052], [-1.935, -3.869, -2.052], [-5.804, -3.869, -2.052], [-7.738, -3.869, -0.684], [-3.869, -15.477, -0.684], [-3.869, -11.608, -0.684], [-3.869, -3.869, -0.684], [-7.738, -15.477, -0.684], [-7.738, -11.608, -0.684], [-7.738, -7.738, -0.684], [-3.869, -7.738, -0.684], [-7.738, -1.935, 0.684], [-3.869, -13.542, 0.684], [-3.869, -9.673, 0.684], [-3.869, -1.935, 0.684], [-7.738, -13.542, 0.684], [-7.738, -9.673, 0.684], [-7.738, -5.804, 0.684], [-3.869, -5.804, 0.684], [-5.804, -5.804, 2.052], [-5.804, -1.935, 2.052], [-9.673, -13.542, 2.052], [-1.935, -5.804, 2.052], [-1.935, -1.935, 2.052], [-5.804, -13.542, 2.052], [-5.804, -9.673, 2.052], [-9.673, -9.673, 2.052], [-5.804, -3.869, 3.42], [-9.673, -15.477, 3.42], [-9.673, -11.608, 3.42], [-1.935, -3.869, 3.42], [-5.804, -15.477, 3.42], [-5.804, -11.608, 3.42], [-5.804, -7.738, 3.42], [-1.935, -7.738, 3.42], [-3.869, -7.738, 4.788], [-3.869, -3.869, 4.788], [-7.738, -15.477, 4.788], [-7.738, -7.738, 4.788], [-7.738, -3.869, 4.788], [-3.869, -15.477, 4.788], [-3.869, -11.608, 4.788], [-7.738, -11.608, 4.788], [-3.814, -5.784, 6.145], [-3.879, -1.958, 6.164], [-7.74, -13.549, 6.156], [-7.707, -5.793, 6.171], [-7.753, -1.957, 6.218], [-3.867, -13.559, 6.148], [-3.839, -9.666, 6.148], [-7.733, -9.657, 6.139], [-5.792, -9.642, 7.477], [-5.738, -5.756, 7.508], [-9.681, -13.636, 7.522], [-5.796, -13.6, 7.514], [-9.642, -9.575, 7.526], [-1.9, -5.793, 7.556], [-5.781, -1.954, 7.581], [-1.985, -2.014, 7.593], [-9.655, -11.602, 8.739], [-5.61, -7.707, 8.792], [-5.788, -11.6, 8.838], [-2.09, -0.048, 8.874], [-5.705, -3.872, 9.014], [-5.786, -0.049, 8.991], [-1.898, -7.672, 8.984], [-1.967, -3.96, 9.077], [-7.54, -7.507, 10.108], [-3.78, -11.428, 10.118], [-7.787, -11.686, 10.124], [-0.121, -0.181, 10.162], [-7.671, -3.976, 10.335], [-3.858, -7.573, 10.475], [-3.884, -4.55, 10.528], [-7.754, -15.475, 10.561], [-7.096, -9.625, 11.132], [-4.449, -13.487, 11.132], [-3.259, -9.679, 11.714], [-8.259, -13.397, 11.758], [-6.596, -5.916, 11.784], [-0.757, -1.921, 11.818], [-5.768, -0.926, 12.546], [-1.836, -6.612, 12.597], [-11.178, -14.533, 12.796], [-8.071, -8.553, 12.8], [-4.332, -6.139, 12.805], [-6.388, -3.57, 12.844], [-1.512, -4.057, 12.964], [-3.197, -1.375, 12.934], [-5.355, -9.142, 12.962], [-8.127, -11.227, 12.983], [-3.377, -11.854, 12.969], [-6.145, -13.979, 12.985], [-3.908, -3.764, 13.764], [-5.752, -11.547, 13.891], [-9.034, -14.21, 14.216], [-2.48, -8.844, 14.18], [-7.279, -6.466, 14.192], [-0.376, -1.124, 14.234], [-5.282, -1.846, 14.971], [-2.406, -5.744, 14.981], [-7.2, -9.556, 15.058], [-4.29, -13.509, 15.064], [-4.835, -7.602, 15.058], [-6.681, -15.43, 15.125], [-7.713, -3.797, 15.094], [-9.626, -11.526, 15.126], [-5.301, -4.933, 15.75], [-2.381, -2.67, 15.766], [-4.309, -10.356, 15.784], [-7.198, -12.698, 15.797], [-10.55, -15.397, 16.096], [-8.697, -7.673, 16.086], [-10.104, -13.015, 17.332], [-8.214, -5.274, 17.303], [-4.33, -0.12, 17.312], [-6.292, -7.837, 17.307], [-7.2, -2.325, 17.304], [-9.123, -10.052, 17.33], [-4.579, -2.814, 17.262], [-6.492, -10.55, 17.304], [-5.211, -15.221, 17.321], [-3.323, -7.478, 17.291], [-5.0, -12.506, 17.306], [-3.102, -4.782, 17.266], [-10.58, -15.411, 18.489], [-8.671, -7.66, 18.481], [-4.301, -10.361, 18.825], [-2.379, -2.646, 18.794], [-7.183, -12.695, 18.829], [-5.285, -4.955, 18.795], [-7.703, -3.8, 19.553], [-9.611, -11.533, 19.574], [-5.282, -1.875, 19.561], [-7.201, -9.589, 19.578], [-2.384, -5.732, 19.555], [-4.293, -13.467, 19.577], [-4.791, -7.667, 19.568], [-6.713, -15.405, 19.57], [-7.213, -6.503, 20.322], [-9.132, -14.246, 20.327], [-2.362, -8.827, 20.33], [-0.432, -1.098, 20.324], [-3.836, -3.804, 20.639], [-5.739, -11.525, 20.66], [-3.36, -1.404, 21.82], [-5.28, -9.129, 21.846], [-1.447, -3.974, 21.823], [-3.352, -11.704, 21.836], [-4.291, -6.2, 21.828], [-6.21, -13.93, 21.83], [-9.401, -6.694, 21.832], [-11.323, -14.425, 21.845], [-6.232, -3.636, 21.829], [-8.124, -11.346, 21.84], [-5.977, -0.914, 21.848], [-7.9, -8.65, 21.871], [-3.834, -3.796, 23.008], [-5.731, -11.516, 23.024], [-9.121, -14.23, 23.338], [-7.223, -6.499, 23.345], [-0.455, -1.104, 23.326], [-2.358, -8.835, 23.361], [-4.825, -7.688, 24.11], [-6.684, -15.383, 24.067], [-2.387, -5.722, 24.08], [-4.314, -13.464, 24.108], [-7.145, -9.597, 24.183], [-5.321, -1.915, 24.112], [-9.556, -11.495, 24.105], [-7.72, -3.761, 24.118]]}}], "notes_on_the_results": {"notes": ["in cells 1 and 2 the two interfaces together are rich in the semiconductor's anions, as the search could choose among a face's endings and add atoms; a real contact with fewer to draw on could have another barrier", "in 1 of its 2 cells the two crystals have mixed, so the interface isn't abrupt: the barrier there is that of the mixed layer found, and not of the contact's own crystal and face, and the interface energy includes the heat of that reaction, as far as this thin cell and short search let it go", "the search could add or remove atoms at the chemical potentials given, as if from a reservoir, and the interface energy includes what that gained; had the two crystals been their only source, with pure elements left over, the same cells would give 2.12 J/m², or less if those elements reacted in turn"]}, "run_times": ["structure search with the learned potential PET-MAD, 2 runs (175 to 248 atoms): 873 to 1,158 s each on 16 vCPUs (AMD EPYC).", "r²SCAN relaxation in our DFT code, 2 runs (175 to 248 atoms): 95 to 292 s each on 16 vCPUs (AMD EPYC).", "r²SCAN single point in our DFT code (175 atoms): 812 s on 16 vCPUs (Intel Xeon).", "r²SCAN single point in our DFT code (248 atoms): 103 s on 60 vCPUs (AMD EPYC)."]}